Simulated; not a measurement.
{"fragment": "BHI2", "formula": "BHI2", "face": "Cu(111)", "about": "Part of a network of reactions for the thermal atomic layer deposition of Cu on itself. The slab was cut from the crystal at rev-vdW-DF2's lattice (a = 3.608 Å), and is 6.2 Å thick, with its lowest 50% of atoms held. In rev-vdW-DF2's tests of this slab with Cl, CO and an adatom, a finer k-mesh than the energies' moved an energy of adsorption by up to 0.02 eV (1.4%), a wider cell (where the site was the same) by 0.03 eV (2.2%), and more held layers by 0.04 eV (3.0%), where the percentages are of those energies' mean size.", "method": "Plane-wave PAW DFT. rev-vdW-DF2 made the structures and vibrations, from starts that learned potentials proposed, and r²SCAN+rVV10, optB88-vdW and RPBE are single points on those structures. optB88-vdW is close kin to rev-vdW-DF2, so their agreement shows little, and RPBE has no dispersion, so it binds large fragments too weakly. A star marks what is adsorbed. Each fragment is alone in its cell on a clean face, where a film that grows is crowded and rough. Energies are electronic, with no zero-point energy unless they say so. The slab is Cu64, with its lowest 32 atoms held, in a cell of 0.90 nm² by 25 Å, with a dipole correction. Its k-mesh is 2×2 shifted for structures and 4×4 shifted for energies, which are extrapolated from a Gaussian smearing of 0.2 eV. Each energy had a search for lower electronic states. rev-vdW-DF2's also tested for a magnet, and the other methods have spin only where it found one. Free molecules and solids were relaxed in rev-vdW-DF2 too, in cells and meshes of their own, and each method has one cutoff for them and the slab. Atoms count as bonded within 1.22 times the sum of their covalent radii plus 0.1 Å, and hollows of different stacking aren't told apart. Wavenumbers are with the slab held still, so by the reduced mass the stretch of a bond to one of its atoms is too low, by up to about half where that atom is much the lighter.", "search": "The learned potential PET-MAD relaxed 112 starts, which were made by docking it at random sites. It then tried 64 changes to the lowest. Another learned potential relaxed 144 more starts. DFT relaxed 3 of the proposed structures.", "known_errors": ["Against 9 binding energies of H, O and small molecules on Ru, Rh and Ir, derived from measurements, the mean absolute error was 0.33 eV (29% of the mean size) in rev-vdW-DF2, 0.49 (43%) in r²SCAN+rVV10, 0.33 (29%) in optB88-vdW and 0.29 (25%) in RPBE. In rev-vdW-DF2, all of them were too strong. RPBE's error is mostly that of NH₃ and two alkanes, which it binds too weakly or not at all. In rev-vdW-DF2, 7 differences between them of over 0.2 eV (0.61 on average) were 25% off, and 100% had the right sign. So rev-vdW-DF2 missed our pass mark (0.2 eV and 25%, with differences under 50% off and 85% right in sign). Trends between faces are barely tested. No measured case had a halogen, a precursor or a large ligand, or was on Mo or a compound.", "A random 75 early fragments were searched again, about three times as hard and from another seed. In rev-vdW-DF2 that found a state over 0.1 eV lower (3% of a mean formation energy) in 6 of them, by at most 0.8 eV. The larger ones among them had had about 50 to 65 starts on PET-MAD, where later ones have 112."], "first_starts_that_became_something_else_on_PET-MAD": {"BH* + 2 I*": 106}, "adsorption_energy_eV": {"reaction": "BHI2(g) → BHI2*", "rev-vdW-DF2": -0.64, "r²SCAN+rVV10": -0.88, "optB88-vdW": -0.69, "RPBE": 0.34, "range": "1.22 eV, 191% of their mean size (0.24 eV without RPBE)", "signs": "differ, but only by RPBE's"}, "formation_energy_eV": {"reaction": "2 HI(g) + BH3(g) → BHI2* + 2 H2(g)", "rev-vdW-DF2": -1.91, "r²SCAN+rVV10": -2.14, "optB88-vdW": -1.95, "RPBE": -0.81, "range": "1.33 eV, 78% of their mean size (0.23 eV without RPBE)", "signs": "agree"}, "desorption": {"about": "Whole, by detailed balance with an ideal gas, assuming that every collision sticks with no barrier, on 15 sites a nm². It may react sooner. The adsorbate's atoms vibrate harmonically on a rigid slab, with imaginary modes and those under 50 cm⁻¹ raised to that, which understates the entropy of what is loosely bound.", "°C": [200, 300, 400], "rev-vdW-DF2_zero_point_change_on_adsorbing_eV": 0.01, "free_energy_of_adsorption_at_10_Pa_eV": {"rev-vdW-DF2": [0.62, 0.87, 1.11], "r²SCAN+rVV10": [0.38, 0.63, 0.88], "optB88-vdW": [0.57, 0.82, 1.06]}, "log10_rate_constant_per_s": {"rev-vdW-DF2": [10.3, 11.3, 12.0], "r²SCAN+rVV10": [7.8, 9.2, 10.2], "optB88-vdW": [9.8, 10.9, 11.6], "range": [2.5, 2.1, 1.8]}, "unbound_at_this_structure_or_too_weakly_bound_for_a_rate_in": ["RPBE"]}, "in_rev-vdW-DF2": {"bonded": "I to 1 Cu (×2)", "bonds_to_the_slab_Å": {"I1–Cu(s)": [2.81], "I4–Cu(s)": [2.8]}, "own_bonds_Å": {"I1–B2": 2.12, "B2–H3": 1.19, "B2–I4": 2.12}, "bader_charge_e": 0.1, "bader_charges_e": {"I1": -0.14, "B2": 0.92, "H3": -0.56, "I4": -0.14}, "work_function_eV": {"clean": 5.02, "with_it": 4.18}, "d_band_centre_of_the_bonded_atoms_when_clean_eV": -2.44, "largest_move_of_a_slab_atom_Å": 0.06, "wavenumbers_cm-1": "15 18 23 49 51 102 128 466 560 629 868 2631", "structure_Å": "I1 0.00 0.00 2.80; B2 -1.85 0.02 3.85; H3 -1.85 0.05 5.04; I4 -3.69 0.00 2.80; Cu(s) -0.56 -0.02 0.05; Cu(s) -3.14 -0.01 0.05"}, "doubts": ["Some of these results are doubtful; see the notes after them."], "notes_on_the_results": {"doubts": ["In DFT 2 of its 3 starts didn't stay whole, and the lowest of those became BH* + 2 I*, so this minimum may be a high and short-lived one, whose energy is no guide to how strongly the face binds it."]}, "run_times": ["a search for a fragment's poses with the learned potential PET-MAD (68 atoms): 1,167 s on 16 vCPUs (Intel Xeon).", "relaxations with a learned potential, and not DFT (68 atoms): 27 s on one shared H100.", "rev-vdW-DF2 relaxation of a slab, 4 runs (64 to 68 atoms): 33 to 483 s each on 16 vCPUs (AMD EPYC, Intel Xeon).", "rev-vdW-DF2 single point on a slab, with a search for lower electronic states, 3 runs (64 to 68 atoms): 22 to 394 s each on 16 vCPUs (AMD EPYC).", "r²SCAN+rVV10 single point on a slab, with a search for lower electronic states, 2 runs (64 to 68 atoms): 210 to 345 s each on 16 vCPUs (AMD EPYC, Intel Xeon).", "optB88-vdW single point on a slab, with a search for lower electronic states, 2 runs (64 to 68 atoms): 73 to 97 s each on 16 vCPUs (Intel Xeon).", "RPBE single point on a slab, with a search for lower electronic states, 2 runs (64 to 68 atoms): 47 to 50 s each on 16 vCPUs (AMD EPYC).", "rev-vdW-DF2 force constants of an adsorbate by finite differences in the DFT code (68 atoms): 416 s on 16 vCPUs (Intel Xeon)."]}